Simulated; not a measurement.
{"fragment": "Co(iPr-dad)", "formula": "CoC8H16N2", "abbreviations": {"iPr-dad": "1,4-diisopropyl-1,4-diazabutadiene, C8H16N2"}, "face": "CoAl(110)", "about": "Part of a network of reactions for the thermal atomic layer deposition of CoAl on itself. The slab was cut from the crystal at rev-vdW-DF2's lattice (a = 2.839 Å), and is 6.2 Å thick, with its lowest 50% of atoms held and Al and Co outermost. It's the face that NiAl and RhAl have lowest in rev-vdW-DF2, and its surface energy is 5% above that of CoAl's own lowest, (210), at the middle of the film's range of chemical potentials. In rev-vdW-DF2's tests of this slab with Cl, CO and an adatom, a finer k-mesh than the energies' moved an energy of adsorption by up to 0.02 eV (0.8%), a wider cell (where the site was the same) by 0.006 eV (0.3%), and more held layers by 0.04 eV (1.9%), where the percentages are of those energies' mean size. The clean slab has no moment in rev-vdW-DF2, but r²SCAN+rVV10 has a magnetic state that is 41 meV an atom lower, which isn't used.", "method": "Plane-wave PAW DFT. rev-vdW-DF2 made the structures and vibrations, from starts that learned potentials proposed, and r²SCAN+rVV10, optB88-vdW and RPBE are single points on those structures. optB88-vdW is close kin to rev-vdW-DF2, so their agreement shows little, and RPBE has no dispersion, so it binds large fragments too weakly. A star marks what is adsorbed. Each fragment is alone in its cell on a clean face, where a film that grows is crowded and rough. Energies are electronic, with no zero-point energy unless they say so. The slab is Al56Co56, with its lowest 56 atoms held, in a cell of 1.60 nm² by 25 Å, with a dipole correction. Its k-mesh is 2×2 shifted for structures and 2×2 shifted for energies, which are extrapolated from a Gaussian smearing of 0.2 eV. Each energy had a search for lower electronic states. rev-vdW-DF2's also tested for a magnet, and the other methods have spin only where it found one. Free molecules and solids were relaxed in rev-vdW-DF2 too, in cells and meshes of their own, and each method has one cutoff for them and the slab. Atoms count as bonded within 1.22 times the sum of their covalent radii plus 0.1 Å, and hollows of different stacking aren't told apart. Wavenumbers are with the slab held still, so by the reduced mass the stretch of a bond to one of its atoms is too low, by up to about half where that atom is much the lighter.", "search": "The learned potential PET-MAD relaxed 112 starts, which were made by docking it at random sites. It then tried 96 changes to the lowest. Another learned potential relaxed 144 more starts. DFT relaxed 4 of the proposed structures.", "known_errors": ["Against 9 binding energies of H, O and small molecules on Ru, Rh and Ir, derived from measurements, the mean absolute error was 0.33 eV (29% of the mean size) in rev-vdW-DF2, 0.49 (43%) in r²SCAN+rVV10, 0.33 (29%) in optB88-vdW and 0.29 (25%) in RPBE. In rev-vdW-DF2, all of them were too strong. RPBE's error is mostly that of NH₃ and two alkanes, which it binds too weakly or not at all. In rev-vdW-DF2, 7 differences between them of over 0.2 eV (0.61 on average) were 25% off, and 100% had the right sign. So rev-vdW-DF2 missed our pass mark (0.2 eV and 25%, with differences under 50% off and 85% right in sign). Trends between faces are barely tested. No measured case had a halogen, a precursor or a large ligand, or was on Mo or a compound.", "In all 26 whole reactions that were checked against tabulated enthalpies (of metal halides, carbonyls and RuO₄), all four methods put the way from the gaseous precursor to the film too far uphill, by a mean 1.6 to 1.9 eV a molecule (47% to 57% of the mean size). Their spread doesn't show this error, and how it's shared among the steps is unknown.", "A random 75 early fragments were searched again, about three times as hard and from another seed. In rev-vdW-DF2 that found a state over 0.1 eV lower (3% of a mean formation energy) in 6 of them, by at most 0.8 eV. The larger ones among them had had about 50 to 65 starts on PET-MAD, where later ones have 112."], "first_starts_that_became_something_else_on_PET-MAD": {"Co(CH3CH(CH3)NCHCNCH(CH3)CH3)* + H*": 6, "Co(CH3CH(CH3)NCCNCH(CH3)CH3)* + 2 H*": 4, "Co(CH3CH(CH3)NCH)(CH3CH(CH3)NC)* + H*": 1, "CoH(CH3CH(CH3)NCHCNCH(CH3)CH3)*": 1}, "formation_energy_eV": {"reaction": "Co(solid) + 8 CH4(g) + 2 NH3(g) → Co(iPr-dad)* + 11 H2(g)", "rev-vdW-DF2": 6.48, "optB88-vdW": 6.4, "RPBE": 9.93, "range": "3.53 eV, 46% of their mean size (0.08 eV without RPBE)", "signs": "agree"}, "in_rev-vdW-DF2": {"bonded": "Co to 2 Al and 1 Co; N to 1 Co; C to 1 Co (×2)", "bonds_to_the_slab_Å": {"Co1–Al(s)": [2.3, 2.44], "Co1–Co(s)": [2.42], "N12–Co(s)": [1.94], "C13–Co(s)": [2.09], "C15–Co(s)": [2.22]}, "own_bonds_Å": {"C2–C6": 1.53, "C6–C8": 1.52, "Co1–N12": 1.9, "C6–N12": 1.5, "N12–C13": 1.45, "C13–C15": 1.44, "Co1–N17": 1.9, "C15–N17": 1.39, "N17–C18": 1.43, "C18–H19": 1.2, "C18–C20": 1.52, "C18–C24": 1.52}, "bader_charge_e": -0.99, "bader_charges_e": {"Co1": -0.08, "C2": 0.02, "C6": 0.3, "C8": 0.0, "N12": -0.96, "C13": 0.07, "C15": 0.28, "N17": -1.07, "C18": 0.37, "C20": 0.02, "C24": 0.02}, "work_function_eV": {"clean": 5.01, "with_it": 4.09}, "d_band_centre_of_the_bonded_atoms_when_clean_eV": -0.72, "moment_of_the_cell_μB": 1.23, "largest_move_of_a_slab_atom_Å": 0.23, "wavenumbers_cm-1": "71 73 88 94 110 123 142 146 173 184 200 206 228 242 263 269 298 317 356 393 402 426 456 501 528 566 594 687 784 813 842 874 878 900 911 929 934 966 1007 1033 1061 1075 1091 1111 1139 1142 1164 1208 1221 1273 1292 1303 1337 1341 1359 1360 1362 1401 1410 1417 1423 1434 1439 1447 1450 1889 2829 2850 2903 2930 2934 2947 2959 2975 2997 3003 3010 3016 3018 3027 3069", "poses_and_their_eV_above_it_on_the_structures_mesh": [["Co to 2 Al and 1 Co; N to 1 Co; C to 1 Co (×2)", 0.0], ["Co to 2 Al and 2 Co; N to 1 Al and 1 Co; C to 1 Co", 0.04], ["Co to 2 Al and 2 Co; C to 1 Al and 1 Co; N to 1 Al and 1 Co", 0.05], ["Co to 2 Al and 1 Co; H to 1 Co; C to 1 Co (×2); N to 1 Co", 0.06]], "structure_Å": "Co1 0.00 0.00 1.70; C2 -1.60 1.86 4.30; H3 -1.41 2.62 5.08; H4 -2.68 1.65 4.30; H5 -1.07 0.94 4.57; C6 -1.10 2.39 2.95; H7 -1.69 3.29 2.67; C8 0.37 2.77 3.07; H9 0.50 3.55 3.84; H10 0.78 3.16 2.12; H11 0.98 1.90 3.36; N12 -1.29 1.38 1.87; C13 -2.61 0.78 1.84; H14 -3.41 1.38 2.30; C15 -2.59 -0.63 2.13; H16 -3.48 -1.11 2.56; N17 -1.34 -1.15 2.40; C18 -1.17 -2.55 2.67; H19 -1.12 -3.09 1.60; C20 0.18 -2.80 3.31; H21 0.40 -3.88 3.34; H22 0.19 -2.40 4.34; H23 0.98 -2.31 2.73; C24 -2.32 -3.23 3.41; H25 -3.26 -3.21 2.84; H26 -2.48 -2.75 4.38; H27 -2.06 -4.29 3.57; Al(s) 1.54 0.65 -0.07; Al(s) -0.79 -1.08 -0.17; Co(s) -0.84 1.49 -0.01; Co(s) -3.09 -0.14 0.02"}, "notes_on_the_results": {"doubts": ["It has a moment, but r²SCAN+rVV10 would make the whole slab a magnet. So that method ran without spin, and its energy includes rev-vdW-DF2's change with spin, of -0.13 eV.", "The solid metal has r²SCAN+rVV10's own change with spin, which is larger than rev-vdW-DF2's. So no energy against it is given in that method where the surface takes rev-vdW-DF2's."]}, "run_times": ["a search for a fragment's poses with the learned potential PET-MAD (139 atoms): 809 s on 16 vCPUs (AMD EPYC).", "relaxations with a learned potential, and not DFT (139 atoms): 34 s on one shared H100.", "rev-vdW-DF2 relaxation of a slab, 5 runs (112 to 139 atoms): 90 to 1,561 s each on 16 vCPUs (AMD EPYC, Intel Xeon).", "rev-vdW-DF2 single point on a slab, with a search for lower electronic states, 5 runs (112 to 139 atoms): 39 to 3,575 s each on 16 vCPUs (AMD EPYC, Intel Xeon).", "r²SCAN+rVV10 single point on a slab, with a search for lower electronic states, 2 runs (112 to 139 atoms): 229 to 566 s each on 16 vCPUs (AMD EPYC, Intel Xeon).", "optB88-vdW single point on a slab, with a search for lower electronic states, 2 runs (112 to 139 atoms): 59 to 2,736 s each on 16 vCPUs (AMD EPYC, Intel Xeon).", "RPBE single point on a slab, with a search for lower electronic states, 2 runs (112 to 139 atoms): 37 to 1,488 s each on 16 vCPUs (AMD EPYC).", "rev-vdW-DF2 force constants of an adsorbate by finite differences in the DFT code, 5 runs (139 atoms): 1,455 to 5,404 s each on 16 vCPUs (AMD EPYC, Intel Xeon)."]}